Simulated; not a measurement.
{"formula": "NbVCSe2", "space_group": "P3m1", "property": "relaxed structure and formation energy", "method": {"name": "r²SCAN+rVV10", "program": "dft", "known_error": "On layered crystals in our tests, it missed measured formation enthalpies by 0.08 eV per atom and volumes by 1.9% on average. Its competing phases and elements may have used any of our builds. Put on one zero, their energies agreed within 0.13 meV per atom in nine of ten, but about one magnetic run in fifty ended in another state."}, "notes": ["A learned potential took the relaxation's first steps, and DFT finished it. No distortion of lower symmetry was looked for, except any that an order of spins or orbitals brings, so the crystal may be unstable against one.", "The hull is built from a list of measured and predicted phases of these elements, in the same method. Most of those were relaxed by a learned potential and then loosely by DFT, which in a few left the potential's cell as it was.", "In our tests the cohesive energies of 22 transition metals missed by 0.4 eV per atom on average, and a compound carries its elements' errors in proportion.", "The states at the Fermi level are averaged over about 0.1 eV.", "A label such as Se1 counts that element's sites, in the structure's order.", "Our list of phases has no other structure of this formula, so none was compared."], "structure": {"cell": {"a": 3.226, "c": 8.951}, "sites": [["Nb", "1a", 0, 0, 0], ["V", "1b", "1/3", "2/3", 0.2473], ["C", "1c", "2/3", "1/3", 0.1349], ["Se", "1a", 0, 0, 0.4348], ["Se", "1b", "1/3", "2/3", 0.7963]], "relaxed_in": "r²SCAN+rVV10", "before_relaxation": {"source": "a calculated one from the Open Quantum Materials Database", "space_group": "P3m1", "cell": {"a": 3.235, "c": 9.646}, "sites": [["Nb", "1a", 0, 0, 0], ["V", "1b", "1/3", "2/3", 0.2305], ["C", "1c", "2/3", "1/3", 0.1266], ["Se", "1a", 0, 0, 0.4064], ["Se", "1b", "1/3", "2/3", 0.808]]}}, "values": {"formation_energy_eV_per_atom": -0.818, "energy_above_hull_meV_per_atom": 95, "cohesive_energy_eV_per_atom": 5.78, "band_gap_eV": 0.0, "states_at_fermi_level_per_eV_per_atom": 0.21, "unenhanced_sommerfeld_coefficient_mJ_per_K2_per_mol_of_atoms": 0.5, "density_g_per_cm3": 6.46, "volume_Å3_per_atom": 16.14, "magnetic_order": "none", "dimensions_of_bonding": 2, "is_polar": true, "nearest_neighbours_Å": {"V–C": 2.12, "Nb–C": 2.22, "V–Se": 2.51, "Nb–Se": 2.61}, "neighbours": {"Nb": "3 C at 2.22 Å, 3 Se at 2.61 Å, 3 V at 2.89 Å and 6 Nb at 3.23 Å [NbC₃Se₃ octahedron, angles 76 to 95°]", "V": "3 C at 2.12 Å, 3 Se at 2.51 Å and 3 Nb at 2.89 Å [VC₃Se₃ octahedron, angles 80 to 99°]", "C": "3 V at 2.12 Å and 3 Nb at 2.22 Å", "Se1": "3 V at 2.51 Å", "Se2": "3 Nb at 2.61 Å"}, "shortest_distances_of_other_pairs_Å": {"V–V": 3.23}, "lowest_mixture_of_other_formulas": [{"formula": "Nb3VSe6", "space_group": "P6_322", "share_of_atoms": 0.667, "formation_energy_eV_per_atom": -1.119, "structure_is_from": "the Materials Project"}, {"formula": "V6C5", "space_group": "P3_112", "share_of_atoms": 0.244, "formation_energy_eV_per_atom": -0.683, "structure_is_from": "the Materials Project"}, {"formula": "C", "share_of_atoms": 0.089}], "energy_above_that_mixture_meV_per_atom": 95}, "notes_on_the_results": {"notes": ["Through its 3 C and 3 Se, Nb shares edges with 6 Nb and 3 V, and corners with 3 V. Through its 3 C and 3 Se, V shares edges with 3 Nb and 6 V, and corners with 3 Nb.", "The strongest bonds, judged by their lengths, form layers, and the shortest contact between those is Se–Se at 3.73 Å.", "The formation energy is relative to bcc Nb, bcc V, graphite and trigonal Se.", "No lower state came from starting with parallel or opposed spins.", "It has no gap, as the valence and conduction bands overlap, by at least 0.57 eV."]}, "run_times": {"relaxation_and_ground_state": ["The learned potential PET-OMat, first guess at the structure, which DFT may not use (5 atoms): 9 s on 4 vCPUs (Intel Xeon).", "r²SCAN+rVV10 single point, 5 runs (5 atoms): from 8 s (144 k-points, spin-polarised) to 15 s (576 k-points, spin-polarised, light settings) on 4 vCPUs (AMD EPYC), summing to 59 s.", "r²SCAN+rVV10 single point, 3 runs (10 atoms, 288 k-points, spin-polarised, light settings): 9 to 22 s each on 16 vCPUs (AMD EPYC), summing to 51 s.", "r²SCAN+rVV10 relaxation, 2 runs (5 atoms, 576 k-points): 14 s (2 steps) and 25 s (8 steps) on 4 vCPUs (AMD EPYC).", "r²SCAN+rVV10 relaxation (5 atoms, 1,125 k-points, 5 steps): 9 s on 16 vCPUs (AMD EPYC).", "r²SCAN+rVV10 single point with band energies, 2 runs (5 atoms, 576 k-points): 8 s (bands at 323 k-points) and 12 s (bands at 962 k-points) on 16 vCPUs (AMD EPYC).", "r²SCAN+rVV10 single point with band energies, 2 runs (5 atoms, 576 k-points): 12 s (bands at 41 k-points) and 12 s (bands at 26 k-points) on 4 vCPUs (AMD EPYC).", "Together these used 30 vCPU-minutes."]}}